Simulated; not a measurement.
{"formula": "Ce4As3", "space_group": "I-43d", "property": "magnetic moments under pressure", "method": {"name": "r²SCAN+rVV10, from cells of slightly less and more volume with the shape and atoms relaxed, at 0 K", "program": "dft", "known_error": "In our tests of r²SCAN on three strongly magnetic metals, the net moment's fall with pressure was within 12% of the measured one in two of them, but three times too small in YFe₂, and in 29 crystals whose d ln m/d ln V was 1 or more, another meta-GGA found no magnetic order in half, and typically differed by a factor of two in the rest."}, "notes": ["The remaining notes are on the crystal's structure and ground state.", "r²SCAN leaves the 4f electron of trivalent Ce at the Fermi level, which can make an insulator a metal. A partly filled 4f shell has several states in r²SCAN, and a calculation can end in one that is up to 0.1 eV per atom above the lowest.", "r²SCAN+rVV10 can give a metal moments that are too large, or that the real one lacks, and can choose the wrong order."], "caution": "Some of these results are doubtful; see the notes after them.", "values": {"log_moment_slope_with_log_volume": 0.75, "hydrostatic_bulk_modulus_GPa": 63.8}, "structure": {"cell": {"a": 9.064}, "sites": [["Ce", "16c", 0.0688, 0.0688, 0.0688], ["As", "12a", 0.375, 0, 0.25]], "relaxed_in": "r²SCAN+rVV10", "starting_structure": "a calculated one from the Materials Project"}, "ground_state": {"method": "r²SCAN+rVV10", "program": "dft", "energy_above_hull_meV_per_atom": 19, "magnetic_order": "ferromagnetic", "kind_of_order_is_decided_in_this_method": false}, "notes_on_the_results": {"notes": ["With 2% less and more volume (steps of 0.02 in ln V), and the shape and atoms relaxed, in the same magnetic order, the pressure changes by +1.32 and −1.24 GPa, which is a bulk modulus of 63.8 GPa.", "The integral of the spin density's size, which is 1.00 μB per atom, changes by −1.68% when squeezed and by +1.31% when stretched, so d ln m/d ln V is 0.75. The net moment changes by −0.099 and +0.073 μB per formula unit.", "Its elastic constants didn't settle whether the structure is mechanically stable, and these results are for it with its symmetry kept.", "The remaining notes are on the crystal's structure and ground state.", "The magnetic order is undecided, since the states that were compared may fill their orbitals differently."]}, "run_times": {"this_property": ["r²SCAN+rVV10 relaxation in a fixed cell, 3 runs (14 atoms, 7×7×7 k-mesh, spin-polarised): from 4.5 min (1 step) to 11 min (3 steps) on 16 vCPUs (AMD EPYC), summing to 24 min.", "r²SCAN+rVV10 relaxation in a fixed cell, with its SCF unconverged (14 atoms, 7×7×7 k-mesh, spin-polarised): 3.2 min on 16 vCPUs (AMD EPYC).", "Together these used 7.1 vCPU-hours."]}}